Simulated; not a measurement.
{"formula": "CaTi2O4", "space_group": "Cmcm", "property": "pair of antisites", "of": {"defect": "Ca and Ti on each other's sites", "charge": 0}, "method": {"name": "r²SCAN+U (U = 1.4 eV on Ti) supercell, relaxed in a fixed cell", "program": "dft", "known_error": "It wasn't checked against measurement; in seven tests a larger cell changed it by up to 0.34 eV, and may change it by more where the two atoms aren't neighbours or leave their sites."}, "notes": ["Two nearby atoms of unlike elements, from among Ca and Ti, were exchanged in an antiferromagnetic supercell of 112 atoms that repeats every 10.5 Å, and all atoms were relaxed in the fixed cell.", "Only the neutral defect was calculated, though in a crystal with a gap a charged one may cost less.", "The remaining notes are on the crystal's structure and ground state.", "r²SCAN+U can choose the wrong magnetic order, or give one to a crystal that really has none.", "A U can give moments to a compound with one d electron that really has none, as it does the metal SrVO₃, and VO₂, whose ions really pair."], "caution": "Some of these results are doubtful; see the notes after them.", "structure": {"cell": {"a": 3.094, "b": 10.025, "c": 9.986}, "sites": [["Ca", "4c", 0, 0.1142, 0.25], ["Ti", "8f", 0, 0.368, 0.0678], ["O", "4a", 0, 0, 0], ["O", "4c", 0, 0.4408, 0.25], ["O", "8f", 0, 0.2722, 0.6072]], "relaxed_in": "r²SCAN+U (U = 1.4 eV on Ti)", "starting_structure": "a measured one from the Crystallography Open Database"}, "values": {"energy_to_exchange_two_nearby_atoms_eV": 1.89}, "ground_state": {"method": "r²SCAN+U", "program": "dft", "energy_above_hull_meV_per_atom": 0, "magnetic_order": "antiferromagnetic"}, "notes_on_the_results": {"notes": ["The cheapest pair is Ca–Ti (3.43 Å), whose exchange takes 1.89 eV.", "The mean distance to the atoms that were nearest to each site goes from 2.37 to 2.17 Å with Ti on Ca's site (6 O, which end at 1.98 to 2.26 Å) and from 2.08 to 2.26 Å with Ca on Ti's site (6 O). The only distance that shortens by 0.4 Å or more, to under 3.6 Å, is O–O, from 3.21 to 2.75 Å.", "The exchanged atoms' moments: Ti −0.7 μB, against −0.6 on its own site. Each is counted in a sphere whose size follows the atom's shortest bond, so part of a change can come from that. The crystal's gap in r²SCAN+U is 1.26 eV, and the swap leaves no level deep in it, and no free electrons or holes. Its empty levels lie down to about 0.2 eV under the conduction band.", "With a U, electrons can settle in several states. Those beside the swap weren't fully searched, and no start moved an electron between atoms, so a lower state may have been missed.", "A learned potential (PET-OMat) gave DFT its first guesses, and found no other low minimum by pushing the atoms around this pair, leaving aside any in which it goes back. Also relaxed: Ca–Ti (3.53 Å), 0.08 eV higher; Ca–Ti (3.13 Å), 0.38 eV higher.", "The remaining notes are on the crystal's structure and ground state.", "Only estimates put some other structures of this formula higher, so one may still be lower. They rest on stored DFT results in the DFT code's r²SCAN+U+rVV10, shifted by a fit to the scale of the DFT code's r²SCAN+U. Only the shift depends on structures that a learned potential relaxed.", "The lowest calculated mixture of competing phases rests on the fitted energy of Ti, with which that metal's compounds are usually off by 0.1 eV for each of its atoms, and seldom by over 0.3. Alloys and other metal-rich compounds of Ti are left out in r²SCAN+U, and one of them might lower the mixture."]}, "run_times": {"this_property": ["The learned potential PET-OMat, relaxations of a supercell with an antisite pair (112 atoms, 3 defect positions): 1.8 min on 16 vCPUs (AMD EPYC).", "r²SCAN+U relaxation in a fixed cell, 5 runs (112 atoms, 5 k-points, spin-polarised): from 2.2 min (5 steps) to 6.7 min (10 steps) on 16 vCPUs (AMD EPYC), summing to 18 min.", "r²SCAN+U single point, 8 runs (spin-polarised): from 14 s (28 atoms, 72 k-points) to 3.9 min (112 atoms, 5 k-points) on 16 vCPUs (AMD EPYC), summing to 20 min.", "r²SCAN+U single point (28 atoms, 20 k-points, spin-polarised): 19 s on 4 vCPUs (AMD EPYC).", "Together these used 11 vCPU-hours.", "Its runs, timed or not, include those on the perfect crystal."]}}